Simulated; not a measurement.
{"formula": "ThO2", "space_group": "Fm-3m", "property": "the elastic constants, and the bulk, shear and Young's moduli, in HSE06+D3", "method": {"name": "small strains in HSE06, starting from the crystal as relaxed in HSE06+D3", "program": "dft", "run_in": "HSE06+D3", "as_run": ["The DFT code strained the relaxed crystal in HSE06+D3. Its stresses are corrected for a coarse k-mesh by runs of r²SCAN+rVV10."], "in_general": "The crystal is relaxed in HSE06, with D3 dispersion if its ground state is in HSE06+D3 or has layers, chains or molecules, and strained slightly along each independent direction, in its magnetic order. Each cell's atoms are relaxed on a coarse k-mesh, and r²SCAN's change of stress on a fine one corrects for that, except in magnetic, correlated or nearly gapless insulators. The moduli are Hill's means at 0 K. The DFT code relaxes the crystal and each strained cell's atoms, and gives the stresses. Our own scripts combine them and fit the constants."}, "notes": ["The DFT code strained the relaxed crystal in HSE06+D3. Its stresses are corrected for a coarse k-mesh by runs of r²SCAN+rVV10."], "structure": {"cell": {"a": 5.543}, "sites": [["Th", "4a", 0, 0, 0], ["O", "8c", 0.25, 0.25, 0.25]], "relaxed_in": "HSE06+D3", "starting_structure": "a measured one from the Crystallography Open Database"}, "values": {"bulk_modulus_in_HSE06+D3_in_GPa": 213, "shear_modulus_in_HSE06+D3_in_GPa": 103, "Young's_modulus_in_HSE06+D3_in_GPa": 266}, "notes_on_the_results": {"notes": ["Elastic constants in GPa (atoms relaxed under strains of about 1%): C₁₁ = 395, C₁₂ = 123, C₄₄ = 85.3.", "A polycrystal, by Hill's mean: bulk modulus 213 GPa, shear modulus 103 GPa, Young's modulus 266 GPa, Poisson's ratio 0.29.", "Held at HSE06+D3's lattice and not its own, and with its atoms relaxed, r²SCAN+rVV10 gives a bulk modulus of 226 GPa and a shear modulus of 102 GPa."]}, "run_times": {"this_calculation": ["r²SCAN+rVV10 relaxation in a fixed cell for the elastic constants, 3 runs (3 atoms, 432 k-points): from 4 s (1 step) to 6 s (3 steps) on 4 vCPUs (AMD EPYC), summing to 16 s.", "HSE06+D3 relaxation in a fixed cell for the elastic constants, 2 runs (3 atoms, 4×4×4 k-mesh, 3 steps): 5 to 8 s each on 16 vCPUs.", "r²SCAN+rVV10 single point for the elastic constants, 4 runs (3 atoms): from 5 s (4×4×4 k-mesh) to 6 s (432 k-points) on 4 vCPUs (Intel Xeon), summing to 22 s.", "Together these used 6.0 vCPU-minutes."]}}